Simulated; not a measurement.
{"step": "Rh(acac)3* → Rh(acac)2* + acac*", "covered_by": "CH3*, 4 in the cell, or 2.5 a nm²", "abbreviations": {"acac": "acetylacetonate, C5H7O2"}, "face": "Rh(111)", "about": "Part of a network of reactions for the thermal atomic layer deposition of Rh on itself. The slab was cut from the crystal at rev-vdW-DF2's lattice (a = 3.811 Å), and is 6.6 Å thick, with its lowest 50% of atoms held. In rev-vdW-DF2's tests of this slab with Cl, CO and an adatom, a finer k-mesh than the energies' moved an energy of adsorption by up to 0.01 eV (0.6%), a wider cell (where the site was the same) by 0.04 eV (2.1%), and more held layers by 0.06 eV (3.0%), where the percentages are of those energies' mean size. The clean slab has no moment in rev-vdW-DF2, but r²SCAN+rVV10 has a magnetic state that is 3 meV an atom lower, which isn't used.", "method": "Plane-wave PAW DFT in our DFT code. rev-vdW-DF2 made the structures and vibrations, from starts that learned potentials proposed, and r²SCAN+rVV10, optB88-vdW and RPBE are single points on those structures. optB88-vdW is close kin to rev-vdW-DF2, so their agreement shows little. RPBE has no dispersion, so it binds large fragments too weakly, to the slab and to each other. A star marks what is adsorbed. Energies are electronic, with no zero-point energy unless they say so. PET-MAD ran with D3 dispersion. The slab is Rh100, with its lowest 50 atoms held, in a cell of 1.57 nm² by 27.5 Å, with a dipole correction. Its k-mesh is 2×2 shifted for structures and 3×3 for energies, which are extrapolated from a Gaussian smearing of 0.2 eV. Each energy had a search for lower electronic states. rev-vdW-DF2's also tested for a magnet, and the other methods have spin only where it found one. In a bond or a structure the slab's atoms are marked (s) and the layer's (l), and z is from the slab's highest atom under the layer alone. Atoms count as bonded within 1.22 times the sum of their covalent radii plus 0.1 Å, and hollows of different stacking aren't told apart. Wavenumbers are with the slab held still, so by the reduced mass the stretch of a bond to one of its atoms is too low, by up to about half where that atom is much the lighter. The layer is held still too, so the stretch of a heavy atom's bond to one of its light atoms can be several times too low. The layer's copies are spectators, and whatever the equation names is added to them. Every structure has that same count, which stay whole on the slab but are arranged anew, and its energy is taken against the layer alone, as its own search arranged it, which needn't be the lowest way. What is added can squeeze the spectators into the rest of a small cell, which can cost more than on a wide face at this coverage. Only a metal atom that is added, bare or in a complex, may bond to spectators, and not if one of its ligands is their like. Any other bond to one counts as another species, and so as another step. Whether such a layer would form, or last at a process's temperature, isn't tested here. Each reactant and product is at its lowest found, in a cell of its own with the whole layer. But Rh(acac)3* was sought by landing the free molecule, so a lower form may lie behind a barrier. A path may pass through such a form, and the values still count from the given one.", "the_layer_alone_in_rev-vdW-DF2": {"copies_by_their_bonds": {"C to 3 Rh": 4}}, "search": "The learned potential PET-MAD began 32 scans, tried tops in 96 further arrangements of the spectators, and refined the lowest. DFT tried 2 of its lowest paths, and a lower one may exist. Moves between sites, of the spectators too, are taken to be faster than the step.", "known_errors": ["Against 15 barriers of small molecules on Ru, Rh, Ir and NiAl, derived from measurements (three are those of functionals that match molecular beams, one of them RPBE), the mean absolute error was 0.41 eV (46% of the mean size) in rev-vdW-DF2, 0.50 (55%) in r²SCAN+rVV10, 0.35 (39%) in optB88-vdW and 0.16 (18%) in RPBE. On average rev-vdW-DF2 put the 7 from the gas 0.56 eV (77%) too low, the 5 splittings on the surface 0.29 eV (31%) too low and the 3 recombinations 0.28 eV (22%) too high. In rev-vdW-DF2, 29 differences between them of over 0.2 eV (0.87 on average) were 58% off, and 86% had the right sign. So rev-vdW-DF2 missed our pass mark (0.2 eV and 25%, with differences under 50% off and 85% right in sign). RPBE met it. Trends between faces are barely tested. No measured case had a halogen, a precursor or a large ligand, or was on Mo or a silicide.", "In all 26 whole reactions that were checked against tabulated enthalpies (of metal halides, carbonyls and RuO₄), all four methods put the way from the gaseous precursor to the film too far uphill, by a mean 1.6 to 1.9 eV a molecule (47% to 57% of the mean size). Their spread doesn't show this error, and how it's shared among the steps is unknown.", "That check is of clean faces. Among spectators only two values were checked, water's binding among O on Ru and CO's barrier to burning among O on Rh (with 0.44 of a layer, against the measured 0.5), and the mean absolute error was 0.18 eV (20% of the mean size) in rev-vdW-DF2, 0.33 (37%) in r²SCAN+rVV10, 0.18 (21%) in optB88-vdW and 0.27 (30%) in RPBE. These are too few for a pass.", "A lower arrangement may exist. A fragment that is no step's reactant has seldom had such a start.", "Of 161 random states and tops on covered faces, a search twice as long from another seed found one lower by over 0.1 eV for 29 (18%), by 1.12 eV at most, and only a higher one for 25. It found one for 1 of the 2 that had none.", "In 14 random cases with no spin in the narrower cells, VASP's r²SCAN+rVV10 gave the saddles' heights over their two ends within 0.008 eV of this program's on average (1.0% of their mean size), and 0.04 eV at worst."], "outcome": "The top is a saddle that was converged on DFT's forces, with a negative curvature along its mode. DFT relaxations from its two sides gave the structures before and after it. Those could stop at 0.05 eV/Å, so either may be a shelf and no true minimum. It's the highest point of a path of several stages, not all of which DFT followed. The saddle's mode hardly changes the reacting Rh–O distance, so it's mainly another motion, such as a turn, a slide or an approach to the slab.", "top_above_the_reactants_eV": {"covered": {"rev-vdW-DF2": 1.02, "r²SCAN+rVV10": 1.18, "optB88-vdW": 1.06, "RPBE": 1.16, "range": "0.16 eV, 14% of their mean size (0.16 eV without RPBE)"}}, "top_above_the_free_molecule_eV": {"covered": {"rev-vdW-DF2": -1.18, "r²SCAN+rVV10": -1.68, "optB88-vdW": -1.65, "RPBE": 2.84, "range": "4.52 eV, 246% of their mean size (0.50 eV without RPBE)", "signs": "differ, but only by RPBE's"}}, "rates": {"about": "By transition-state theory, at kT/h over the highest in free energy of the top and the two sides, with no tunnelling, diffusion or count of equivalent paths. Where two fragments meet, a constant is per site, and is to be multiplied by both coverages. The adsorbate's atoms vibrate harmonically on a rigid slab, with imaginary modes and those under 50 cm⁻¹ raised to that, which understates the entropy of what is loosely bound. They leave out the layer's own vibrations and the entropy of its arrangements. The products apart have no energy here, so no rise to them is counted.", "°C": [200, 300, 400], "forward": {"rev-vdW-DF2_zero_point_change_to_the_top_eV": -0.08, "rev-vdW-DF2_prefactor_over_the_top_at_300_°C_per_s": "4.1e+13", "log10_rate_constant_per_s": {"rev-vdW-DF2": [3.5, 5.3, 6.6], "r²SCAN+rVV10": [1.8, 4.0, 5.5], "optB88-vdW": [3.1, 5.0, 6.3], "RPBE": [2.0, 4.1, 5.6], "range": [1.7, 1.3, 1.1], "range_without_RPBE": [1.7, 1.3, 1.1]}}, "from_the_gas": {"about": "Of an ideal gas that is trapped at every collision, and then either leaves or takes this step, on 15 sites a nm². It assumes a free way to where the path begins, which may be a ready hole in the layer, so the real chance may be orders of magnitude lower.", "collisions_per_site_and_s_at_10_Pa": [4000.0, 3700.0, 3400.0], "log10_chance_per_collision_if_the_way_in_is_free": {"rev-vdW-DF2": [0.0, 0.0, -0.1], "r²SCAN+rVV10": [0.0, 0.0, 0.0], "optB88-vdW": [0.0, 0.0, 0.0], "RPBE": [-38.2, -33.1, -29.5], "range": [38.2, 33.1, 29.5], "range_without_RPBE": [0.0, 0.0, 0.1]}}}, "in_rev-vdW-DF2": {"apart": {"Rh(acac)3*": "C to 1 Rh (×5); O to 1 Rh (×3)"}, "along_the_path": {"before": {"eV_against_the_top_on_the_structures_mesh": -0.27, "parting_Rh1–O43_Å": 2.35, "bonded": "C to 1 Rh (×5); O to 1 Rh (×2); O to 2 Rh"}, "top": {"eV_against_the_top_on_the_structures_mesh": 0.0, "parting_Rh1–O43_Å": 2.76, "bonded": "Rh to 1 Rh; C to 1 Rh (×5); O to 2 Rh; O to 1 Rh"}, "after": {"eV_against_the_top_on_the_structures_mesh": -0.31, "parting_Rh1–O43_Å": 2.84, "bonded": "Rh to 1 Rh; C to 1 Rh (×6); O to 1 Rh (×2); O to 2 Rh"}}, "at_the_top": {"bonds_to_the_slab_Å": {"Rh1–Rh(s)": [3.06], "C8–Rh(s)": [2.23], "C10–Rh(s)": [2.11], "C34–Rh(s)": [2.14], "O35–Rh(s)": [2.08, 2.36], "C36–Rh(s)": [2.19], "C38–Rh(s)": [2.2], "O43–Rh(s)": [2.07]}, "own_bonds_Å": {"C2–C6": 1.51, "Rh1–O7": 1.98, "C6–O7": 1.27, "C6–C8": 1.45, "C8–C10": 1.49, "C10–C11": 1.52, "Rh1–O15": 1.98, "C10–O15": 1.36, "C16–C20": 1.51, "Rh1–O21": 2.0, "C20–O21": 1.28, "C20–C22": 1.4, "C22–C24": 1.41, "C24–C25": 1.51, "Rh1–O29": 2.02, "C24–O29": 1.28, "C30–C34": 1.51, "C34–O35": 1.36, "C34–C36": 1.48, "C36–C38": 1.46, "C38–C39": 1.52, "C38–O43": 1.33}, "bader_charge_e": -1.02, "bader_charges_e": {"Rh1": 1.0, "C2": 0.01, "C6": 0.77, "O7": -1.04, "C8": -0.14, "C10": 0.52, "C11": 0.03, "O15": -0.98, "C16": 0.02, "C20": 0.73, "O21": -1.05, "C22": -0.06, "C24": 0.75, "C25": 0.01, "O29": -1.07, "C30": 0.02, "C34": 0.53, "O35": -0.95, "C36": -0.1, "C38": 0.61, "C39": 0.01, "O43": -1.02}, "work_function_eV": {"the_layer_alone": 4.51, "with_it": 4.08}, "wavenumbers_cm-1": "86i 36 50 58 64 75 84 89 104 110 114 118 126 138 168 172 174 178 184 188 199 204 211 215 227 237 243 256 258 276 287 295 307 324 329 345 369 392 411 424 444 450 465 488 511 533 557 563 571 607 632 645 664 673 772 787 797 841 856 875 920 926 939 948 972 975 978 984 988 990 994 1000 1005 1010 1012 1083 1098 1141 1165 1181 1182 1218 1250 1256 1310 1329 1331 1335 1336 1340 1346 1378 1385 1387 1389 1394 1402 1405 1407 1410 1414 1418 1421 1431 1442 1469 1505 1525 2725 2866 2888 2888 2904 2945 2947 2949 2949 2960 2976 2990 3002 3005 3008 3014 3021 3022 3044 3053 3093", "to_the_nearest_spectators_Å": ["O29–H(l) 2.14", "H26–H(l) 2.22", "H9–H(l) 2.27"], "structure_Å": "Rh1 0.00 0.00 3.12; C2 -4.26 0.33 2.99; H3 -4.97 0.81 2.30; H4 -4.43 0.73 4.00; H5 -4.43 -0.76 3.00; C6 -2.82 0.60 2.61; O7 -1.97 -0.16 3.15; C8 -2.46 1.83 1.91; H9 -3.30 2.57 1.98; C10 -1.14 2.51 2.06; C11 -1.13 3.79 2.87; H12 -0.19 4.34 2.70; H13 -1.98 4.44 2.61; H14 -1.19 3.53 3.94; O15 -0.01 1.79 2.26; C16 0.34 -3.01 6.13; H17 1.17 -3.37 6.76; H18 -0.06 -3.85 5.54; H19 -0.48 -2.67 6.78; C20 0.75 -1.90 5.21; O21 -0.17 -1.52 4.40; C22 2.03 -1.34 5.30; H23 2.68 -1.74 6.08; C24 2.54 -0.28 4.53; C25 3.92 0.24 4.87; H26 4.07 1.23 4.43; H27 4.05 0.30 5.96; H28 4.69 -0.45 4.48; O29 1.94 0.31 3.56; C30 -2.98 -4.06 3.01; H31 -2.95 -5.16 3.12; H32 -2.76 -3.60 3.99; H33 -4.00 -3.77 2.71; C34 -1.98 -3.56 2.00; O35 -2.14 -2.25 1.69; C36 -0.62 -4.14 2.08; H37 -0.66 -5.15 2.52; C38 0.72 -3.57 2.13; C39 1.78 -4.38 2.86; H40 1.56 -5.46 2.88; H41 2.77 -4.23 2.38; H42 1.88 -4.00 3.89; O43 1.04 -2.29 1.97; Rh(s) 0.28 0.50 0.11; Rh(s) -2.46 0.55 0.07; Rh(s) -1.05 2.88 -0.02; Rh(s) -2.43 -4.23 0.01; Rh(s) -3.75 -1.84 0.02; Rh(s) -1.08 -1.77 -0.04; Rh(s) 0.28 -4.23 0.08; Rh(s) 1.59 -1.88 0.02; H(l) 3.42 0.20 2.02; H(l) 4.51 2.44 2.61; H(l) -5.36 3.34 2.50"}}, "notes": ["The clean face's top is no saddle.", "In RPBE the reactant lies above the free molecule at this structure, so barriers and rates from that state mean little there."], "doubts": ["The barrier to getting through the layer from the gas has no estimate here, and may be what limits this step.", "Some of these results are doubtful; see the notes after them."], "notes_on_the_results": {"doubts": ["The clean face's top has a moment, but r²SCAN+rVV10 would make the whole slab a magnet. So that method ran without spin, and its energy includes rev-vdW-DF2's change with spin, of -0.07 eV."]}, "run_times": ["a search for a fragment's layers with the learned potential PET-MAD (200 atoms): 8,396 s on 16 vCPUs (Intel Xeon).", "anneals by molecular dynamics, and relaxations with a learned potential, and not DFT (116 atoms): 115 s on one shared H100.", "relaxations with a learned potential, and not DFT (116 atoms): 1 s on one shared H100.", "rev-vdW-DF2 relaxation of a slab in our DFT code, 5 runs (116 atoms): 98 to 517 s each on 16 vCPUs (AMD EPYC, Intel Xeon).", "rev-vdW-DF2 single point on a slab in our DFT code, with a search for lower electronic states, 3 runs (116 atoms): 145 to 1,110 s each on 16 vCPUs (AMD EPYC, Intel Xeon).", "a search for a fragment's poses with the learned potential PET-MAD (143 atoms): 920 s on 16 vCPUs (AMD EPYC).", "a search for a step's saddles with the learned potential PET-MAD, 3 runs (143 to 159 atoms): 3,641 to 7,073 s each on 16 vCPUs (AMD EPYC, Intel Xeon).", "a search for a fragment's poses among spectators with the learned potential PET-MAD (159 atoms): 1,014 s on 16 vCPUs (Intel Xeon).", "rev-vdW-DF2 search for a saddle and its ends in our DFT code, with the learned potential PET-MAD choosing the steps (159 atoms): 4,784 s on 16 vCPUs (Intel Xeon).", "r²SCAN+rVV10 single point on a slab in our DFT code, with a search for lower electronic states, 2 runs (116 to 159 atoms): 887 to 899 s each on 16 vCPUs (Intel Xeon).", "optB88-vdW single point on a slab in our DFT code, with a search for lower electronic states, 2 runs (116 to 159 atoms): 207 to 281 s each on 16 vCPUs (Intel Xeon).", "RPBE single point on a slab in our DFT code, with a search for lower electronic states, 2 runs (116 to 159 atoms): 115 to 220 s each on 16 vCPUs (AMD EPYC, Intel Xeon).", "a run of our DFT code that needed more memory (159 atoms): 3,273 s on 16 vCPUs (Intel Xeon).", "rev-vdW-DF2 single point on a slab in our DFT code, with a search for lower electronic states (159 atoms): 1,288 s on 32 vCPUs (AMD EPYC).", "rev-vdW-DF2 force constants of an adsorbate by finite differences in our DFT code, 8 runs (159 atoms): 1,353 to 10,260 s each on 16 vCPUs (AMD EPYC, Intel Xeon)."]}